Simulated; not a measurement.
{"formula": "Pb4O(BO3)(PO4)", "space_group": "P2_1/c", "property": "point defect", "of": {"defect": "P vacancy"}, "method": {"name": "HSE06 supercell at one k-point, with the atoms held where r²SCAN left them after a search in PBEsol, and corrected for its size", "program": "VASP 6.6.1, with our DFT code for the band gap and the permittivities, and pydefect 0.10.1 for the correction", "known_error": "This sort of defect wasn't checked systematically, but donors' levels deeper than 0.1 eV were 0.3 eV from measured ones on average, and anion vacancies' 0.5 eV; it binds localised holes less deeply than our study in r²SCAN, by up to 2 eV in the widest gaps."}, "notes": ["Charges from +3 to −5 were calculated, in a supercell of 112 atoms whose images lie 12.4 Å apart. There, at one mean-value k-point, away from Γ, VASP relaxed 74 defect structures with PBEsol, and then, with r²SCAN, the best at each charge that the defect held. A relaxation stops, often at its first step in the second functional, once it is predicted to gain under 4 meV more in the first or 8 meV in the second, and that gain is counted. One that runs out of steps may have up to 50 meV left. The size correction (after Kumagai and Oba) uses a static permittivity of 20 to 33 by axis.", "In such a compound of Pb, HSE06's gap may be too wide as well as too narrow, and the levels' depths err with it.", "The remaining notes are on the crystal's structure and ground state.", "The gap in r²SCAN is typically 20 to 30% too narrow, by our tests.", "With spin–orbit coupling a gap in r²SCAN is usually too narrow, so it needn't be nearer the real one than the gap without."], "caution": "Some of these results are doubtful; see the notes after them.", "values": {"host_band_gap_eV": 3.91, "stable_charges": null, "transition_levels": [{"charges": "+2/+1", "above_valence_band_eV": null, "below_conduction_band_eV": null}, {"charges": "+1/0", "above_valence_band_eV": null, "below_conduction_band_eV": null}, {"charges": "0/-1", "above_valence_band_eV": 1.61, "below_conduction_band_eV": 2.3}, {"charges": "-1/-4", "above_valence_band_eV": 1.92, "below_conduction_band_eV": 1.99}, {"charges": "-4/-5", "above_valence_band_eV": 1.98, "below_conduction_band_eV": 1.93}]}, "structure": {"cell": {"a": 10.202, "b": 7.029, "c": 13.004, "beta": 112.93}, "sites": [["Pb", "4e", 0.0465, 0.1966, 0.4247], ["Pb", "4e", 0.2594, 0.0086, 0.7938], ["Pb", "4e", 0.2724, 0.5085, 0.7688], ["Pb", "4e", 0.3662, 0.7278, 0.0674], ["B", "4e", 0.0398, 0.7396, 0.3585], ["P", "4e", 0.3974, 0.2503, 0.1031], ["O", "4e", 0.0251, 0.126, 0.5983], ["O", "4e", 0.0347, 0.0973, 0.2123], ["O", "4e", 0.1851, 0.7484, 0.8859], ["O", "4e", 0.2098, 0.7202, 0.1639], ["O", "4e", 0.2941, 0.0821, 0.0917], ["O", "4e", 0.3242, 0.1093, 0.5055], ["O", "4e", 0.4323, 0.1417, 0.7141], ["O", "4e", 0.4627, 0.6767, 0.4022]], "relaxed_in": "r²SCAN", "starting_structure": "a measured one from the Crystallography Open Database"}, "ground_state": {"method": "r²SCAN", "program": "our DFT code", "energy_above_hull_meV_per_atom": 0, "magnetic_order": "none"}, "notes_on_the_results": {"notes": ["VASP then ran HSE06 on nine of the defect's structures and on the perfect cell, with the atoms held. Those are the states that were stable in r²SCAN or might become so, and the hybrid hasn't tested any other charge. The valence-band top is the perfect cell's highest level, moved by r²SCAN's step from its k-point to the true top, and the gap of 3.9 eV is HSE06's by our DFT code. These values leave out spin–orbit coupling, which narrows the ground state's gap by 0.23 eV.", "The study in r²SCAN has these doubts. The closed shell at a charge of +1 came out unstable beside a stable open one, from whose structure it wasn't started. So a lower form or spin of it may have been missed, and its energy and levels aren't settled. By this method a hole also traps itself in the perfect crystal, by 0.51 eV, so no more than the rest of its depth binds it to the defect. The hybrid ran only on its structures, so a level beside a charge of +1 isn't settled here either.", "As the Fermi level rises through the gap, the defect's charge seems to go from +2 to +1, then 0, then −1, then −4, then −5. (+2/+1) isn't settled, and came out 1.14 eV above the valence-band top and 2.77 eV below the conduction-band bottom. (+1/0) isn't settled, and came out 1.19 eV above the valence-band top and 2.73 eV below the conduction-band bottom. (0/−1) lies 1.61 eV above the valence-band top and 2.30 eV below the conduction-band bottom. (−1/−4) lies 1.92 eV above the valence-band top and 1.99 eV below the conduction-band bottom. It takes more than one electron at once, but there the charge −2 lies 0.10 eV higher and −3 lies 0.06 eV higher, so near that a negative U isn't shown. (−4/−5) lies 1.98 eV above the valence-band top and 1.93 eV below the conduction-band bottom.", "Counting from the valence-band top, the study from r²SCAN's energies, in the same gap, has (+2/0) at 1.26 eV; (0/−1) at 1.58 eV; (−1/−4) at 1.80 eV; (−4/−5) at 2.02 eV. That study's energy at a charge of −4 isn't plain r²SCAN's, whose self-interaction tends to spread a carrier. The trapped hole's energy is taken from its orbital, as calculated in the same structure without that carrier. Not all of that study's levels are settled.", "At a charge of −5, one Pb atom nearby moves 2.1 Å towards the site, and then has 3 O at 2.18 to 2.30 Å. At a charge of −4, with one unpaired electron and 92% of the atoms' spin on three O and one Pb, one Pb atom nearby moves 3.0 Å, into the empty site, and then has 4 O at 2.13 to 2.28 Å. At a charge of −1, one O atom nearby moves 1.5 Å, and then has 1 O at 1.45 Å, while 2 other O atoms move 1.0 to 1.4 Å, and 3 atoms have between them formed 2 O–O bonds of 1.45 Å. At a charge of 0, with one unpaired electron and 94% of the atoms' spin on three O, one O atom nearby moves 2.0 Å away from the site, and then has 3 Pb at 2.21 to 2.34 Å and 1 O at 2.64 Å, while 2 other O atoms move 1.4 to 1.5 Å, and 3 atoms have between them formed 2 O–O bonds of 1.36 Å. At a charge of +1, one O atom nearby moves 1.3 Å, into the empty site, and then has 2 O at 1.43 Å, while one other O atom moves 1.2 Å towards the site, and 4 atoms have between them formed 3 O–O bonds of 1.44 Å.", "At a charge of +2, HSE06 leaves a force of 1.8 eV/Å, net of any in the perfect cell, on an atom, so that state might gain up to some tenths of an eV by relaxing. With self-interaction taken out, the study in r²SCAN traps a hole 2.02 eV from the valence-band top, at a charge of −4. Methods can differ by half an eV or more on such a carrier, even on one structure.", "At the higher charges, the vacancy's holes can bond the anions around it in many ways. So further starting structures brought those anions together, or moved one towards the empty site. The most promising new structures, if any, were also relaxed in r²SCAN, and count where it finds them clearly lower. A still lower one isn't ruled out. At a charge of −5 the correction for the cell's size is 2.0 eV. It takes the charge as a point, and hasn't been tested here at so high a charge, so what rests on that state is less sure than usual.", "At a charge of −4 it has in effect become Pb on P's site beside a vacancy of Pb. No barrier to that change was calculated, so a plain vacancy may persist, with other levels. Only the nearest neighbours are listed, so longer bonds may be left out.", "The remaining notes are on the crystal's structure and ground state.", "The ground state's band edges weren't searched for again with spin–orbit coupling, so its gap with that may be too wide."]}, "run_times": {"this_property": ["Our DFT code, r²SCAN single point (56 atoms, 12 k-points): 13 s on 16 vCPUs (Intel Xeon).", "Our DFT code, HSE06 single point with band energies (56 atoms, 9 k-points, bands at 1 k-point): 5.0 min on 32 vCPUs (Intel Xeon).", "Our DFT code, r²SCAN single point with band energies (56 atoms, 24 k-points, bands at 4 k-points): 12 s on 16 vCPUs (AMD EPYC).", "Our DFT code, r²SCAN DFPT Γ-point phonons, permittivity and Born charges with their ground state (56 atoms, 12 k-points, further k-points of its own for the field's response): 3.5 min on 16 vCPUs (AMD EPYC).", "pydefect, finite-size charge corrections, 111 runs: 2 to 10 s each on 4 vCPUs, summing to 5.3 min.", "Its runs, timed or not, include those on the perfect crystal, and the semilocal search for the defect's structures."]}}